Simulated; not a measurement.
{"formula": "CoMnSe2", "space_group": "P-4m2", "property": "lattice thermal conductivity", "of": {"temperature_K": 600}, "method": {"name": "the phonons' Boltzmann equation with three-phonon, four-phonon and isotope scattering but none by electrons or spins, and wave-like tunnelling between branches, on forces from r²SCAN+rVV10", "program": "The DFT code, phono3py 4.13 and FourPhonon 1.3, with our own scripts for the force constants", "known_error": "In our tests near 300 K, some in PBEsol, crystals that were too anharmonic for this method or had imaginary modes came out at 0.3 to 4 times the measured value."}, "notes": ["The crystal is taken as perfectly ordered, and any mixing of its elements on one kind of site, as in a solid solution, would usually lower the conductivity, and greatly if their masses differ widely.", "The supercells' electrons are smeared by 0.2 eV, which weakens any anomaly that comes from the Fermi surface.", "Wavevectors q are in the reciprocal axes of the conventional cell.", "The remaining notes are on the crystal's structure and ground state.", "Without a U, r²SCAN+rVV10 can turn an insulating sulfide or selenide with moments into a metal, as r²SCAN did GaV₄S₈ in our tests, though most such metals had no gap in HSE06 either.", "r²SCAN+rVV10 can give a metal moments that are too large, or that the real one lacks, and can choose the wrong order.", "r²SCAN puts the magnetic metals Cr, Fe and Co too low in energy beside many of their compounds, so this crystal's energy above the hull may be too high."], "caution": "Some of these results are doubtful; see the notes after them.", "structure": {"cell": {"a": 4.071, "c": 5.292}, "sites": [["Co", "1a", 0, 0, 0], ["Mn", "1b", 0.5, 0.5, 0], ["Se", "2g", 0, 0.5, 0.2631]], "relaxed_in": "r²SCAN+rVV10", "starting_structure": "a calculated one from the Alexandria database"}, "values": {"conductivity_W_per_m_K": null}, "ground_state": {"method": "r²SCAN+rVV10", "program": "dft", "energy_above_hull_meV_per_atom": 111, "magnetic_order": "ferrimagnetic"}, "notes_on_the_results": {"notes": ["The conductivity isn't settled, since in displacements as large as thermal motion's at 600 K the cubic forces are 31.5% of the harmonic ones, and we trust force constants of the lattice at rest only up to 30%. Its phonons' widths are on average 5.2% of their frequencies. The fitted force constants give no imaginary phonon.", "The solution itself came to 1.72 W/(m K), as a mean over directions. That and the figures below may be far off, and count as no values. In our tests, crystals that were too anharmonic mostly came out at 0.4 to 0.9 times their measured conductivities, but CuI at 4 times. The force constants were fitted to the forces in 128 randomly displaced supercells, without the long-range forces of Born charges, which need a gap.", "By direction, the solution came to 2.31 W/(m K) in the plane of a and b, and 0.53 along c. Across weak bonds the value is the least sure: in three layered crystals, other random supercells moved it by 11 to 24%, and the ratio of the best direction to the worst by up to 37%.", "The forces are those of the ferrimagnetic state that was calculated, at 0 K. Heat that the spins carry is left out, and so is their scattering of phonons. That scattering would lower the lattice's part, above all where the spins are disordered. In r²SCAN+rVV10 the crystal has no gap, or one of under 0.1 eV. Heat that electrons carry, which is most of a good metal's, is left out, and so is their scattering of phonons. In our test, InAs, InSb and black phosphorus, whose calculated gaps are under 0.1 eV, came within 13% of their measured conductivities. Cu, TiC and θ-TaN came within 15% of the lattice's part in published calculations that have that scattering, but W was 4 times as high. Al was about 2 to 3.5 times as high as published even without it. TiN, HfN, TaC and NbC, which were checked for their high values, were 4 to 9 times as high as published lattice parts.", "The heat capacity is 1.86 MJ/(m³ K). In displacements as large as classical thermal motion's, the cubic forces are 32% of the harmonic ones. The strongest bonds set that figure, which says little of a loosely held atom. Over all the modes, most of which carry little heat, the phonons' widths are on average 5.2% of their frequencies, and would be 2.3% without four-phonon scattering. Four-phonon collisions make 25% of the scattering of those that carry the heat.", "Half of the heat is carried by phonons below 42 cm⁻¹, and nine tenths below 105, in a spectrum that reaches 265 and whose widest gap runs from 195 to 227. Half is carried by free paths of over 12 nm, in modes that hold 1.9% of the heat capacity. Half is carried by phonons that are faster than 1.8 km/s, and half by those that live longer than 5.9 ps. These medians follow whichever modes still carry the heat, so more scattering can raise them. Those figures are of the mean over directions. In the worst one, half of the heat is carried by modes that hold 0.28% of the heat capacity, and the carriers' velocities have a median component that way of 1.0 km/s, and their lifetimes a median of 13 ps. In the best, those are 1.3%, 1.5 km/s and 5.3 ps.", "By frequency, in steps of 20 cm⁻¹ from zero, the shares of the heat are 20, 27, 23, 11, 8, 5 and 3%, with 3% above 140. By branch, counted from the lowest at each wavevector, the first 6 carry 14, 29, 44, 6, 4 and 0%, and the other 6 together 3%.", "These are the 8 modes with the largest shares of the heat on this mesh of 3,757 wavevectors, each with its number of equivalent wavevectors, its frequency, speed and lifetime, and their joint share: branch 3 at q = (1/17, 0, 0), ×4, 16 cm⁻¹, 3.3 km/s, 55 ps, 3.5%; branch 2 at q = (1/17, 0, 0), ×4, 11 cm⁻¹, 2.2 km/s, 88 ps, 2.6%; branch 3 at q = (2/17, 1/17, 1/13), ×16, 38 cm⁻¹, 3.2 km/s, 14 ps, 2.1%; branch 3 at q = (1/17, 0, 1/13), ×8, 20 cm⁻¹, 3.0 km/s, 23 ps, 2.1%; branch 3 at q = (1/17, 1/17, 1/13), ×8, 26 cm⁻¹, 3.3 km/s, 21 ps, 2.0%; branch 3 at q = (1/17, 1/17, 0), ×4, 24 cm⁻¹, 3.5 km/s, 27 ps, 1.7%; branch 2 at q = (1/17, 0, 1/13), ×8, 13 cm⁻¹, 2.0 km/s, 37 ps, 1.6%; branch 1 at q = (1/17, 0, 1/13), ×8, 10 cm⁻¹, 1.4 km/s, 65 ps, 1.3%. The modes nearest Γ also stand for the longer waves that the mesh misses, so their shares, and those of the lowest frequencies, depend on the mesh. The four-phonon rates are sampled at random, so the lifetime and share of a mode that is scattered mostly that way can be far off.", "It would be 55% higher without four-phonon scattering, the same with one isotope of each element, and 4% lower by relaxation times, which treat every collision as resisting the flow. The rise without four-phonon scattering is more than those collisions' share suggests, partly since it rests on modes with little other scattering, which are sampled coarsely. Tunnelling between modes gives 5% of it, or 0.09 W/(m K), which is left out of the shares of the heat above. Our own correction for the longest sound waves, which phono3py's mesh samples poorly, gives 8% of the conductivity. In grains of 100 nm, whose walls scatter every phonon, it is 1.39 W/(m K), or 81% as much. That includes 0.09 W/(m K) of tunnelling, which was calculated again with the walls' scattering added to the modes' widths. Of the heat in those grains, tunnelling aside, half is carried below 49 cm⁻¹ and nine tenths below 110, and the lowest three branches carry 84%. With tunnelling, the conductivity within such a grain is 1.89 W/(m K) along a, 1.89 along b and 0.39 along c. Tunnelling isn't calculated again for the mean values without four-phonon scattering and with one isotope of each element, but is held at 0.09 W/(m K).", "By the fitted force constants, the lowest optical mode at Γ is 106 cm⁻¹, moving the atoms mostly perpendicular to c, with 75% of its kinetic energy on Se and 16% on Mn; and the lowest mode of the waves that double the cell, at M, is 26 cm⁻¹, with 53% of its kinetic energy on Se and 47% on Mn. Under 40 cm⁻¹ the fit can be off by tens of cm⁻¹, and can hide a weak instability. A mode can be low because its atoms are heavy, so these shares needn't show which atom is held most loosely.", "At 600 K its phonons are strongly damped. Heat then also shifts their frequencies, which is left out, and can change the value by a third or more.", "A separate calculation of its harmonic spectrum, by frozen waves, found no imaginary mode at its own wavevectors.", "The remaining notes are on the crystal's structure and ground state.", "The crystal's relaxation moved far from the starting structure.", "Another structure of this formula, one from the Materials Project in space group P-3m1, lies 41 meV per atom below the crystal."]}, "run_times": {"this_property": ["Drawing of randomly displaced supercells: 1 s on 4 vCPUs (AMD EPYC).", "r²SCAN+rVV10 single point, 132 runs (spin-polarised): from 23 s (16 atoms, 48 k-points) to 2.2 min (32 atoms, 80 k-points) on 16 vCPUs, summing to 2.1 h.", "phono3py and FourPhonon, phonon Boltzmann transport with three-phonon scattering and randomly sampled four-phonon processes, after a fit of force constants to given forces (4 atoms, 3,757 three-phonon q-points): 3.8 min on 16 vCPUs (AMD EPYC).", "Together these used 35 vCPU-hours."]}}